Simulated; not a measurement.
{"title": "Os dissolved in C49 TiSi₂", "series": ["Guests in C49 TiSi₂, between the sites", "Guests in C49 TiSi₂, on the Si site", "Guests in C49 TiSi₂, on the Ti site", "Os in silicides, between the sites", "Os in silicides, on a metal's site", "Os in silicides, on a non-metal's site"], "method": "Plane-wave PAW DFT in our DFT code, in a neutral periodic cell of the ideal crystal, of fixed size, at 0 K, with no zero-point energy or spin–orbit coupling. The learned potential PET-OMat-S 1.0 proposed starting structures, and gives none of the values. r²SCAN relaxed them with quicker settings: a 2×2×2 k-mesh, a smearing of 0.2 eV, coarser grids, larger cores for a host's late metals, and plane waves that fade out around 390 eV. r²SCAN's energies are single points at those structures, on a 5×5×5 mesh (interpolated from a coarser one) with that cutoff at 570 eV and a search for lower electronic and magnetic states, and are extrapolated from a smearing of 0.1 eV to none. PBEsol, RPBE and optB86b-vdW gave single points on the coarse mesh, with spin only where r²SCAN has moments and with those structures stretched to each one's own lattice, and take r²SCAN's correction for the mesh.", "definitions": "A solution energy is that of putting one guest atom in the crystal, and is positive where that costs energy. The guest comes from hexagonal close-packed Os. A removed host atom goes to a reservoir at either of two limits. Each is where the host meets that pure element (hexagonal close-packed Ti; diamond-cubic Si) or, if that comes first, where the other element's vacancies cost nothing. Each method has its own limits, which are named as in r²SCAN. These are outer bounds, which ignore antisites, the host's other compounds and any that the guest would form. A relaxation volume is by how much the defect would swell the crystal at a fixed shape (which the bulk modulus also assumes), from the cell's pressure. The strain energy is roughly what that swelling would take off the solution energy, and hasn't been taken off. A route's highest saddle includes the making of any vacancy, and so is its activation energy in equilibrium, along its easiest direction. Routes and sites that aren't listed aren't compared, and may be lower.", "known_errors": "These solution energies haven't been checked against measurements. Interstitials' barriers in compounds haven't been checked against measurements. In compounds, activation energies were on average 51% off the measured ones, and 9 of 10 were too high. That misses our mark for the values. In tests, a final mesh 1.6 times as dense moved 9 solution energies by 0.03 eV on average (0.9% of their size, and 0.06 eV at most). Cells of twice the size moved 15 solution energies by 0.05 eV on average (1.4% of their size, and 0.19 eV at most). VASP in our DFT code's place moved 9 solution energies by 0.01 eV on average (0.3% of their size, and 0.03 eV at most).", "doubts": ["Some of these results are doubtful; see the notes after them."], "host": {"name": "C49 TiSi₂", "structure": "ZrSi₂ type (C49)", "space_group": "Cmcm (63)", "r²SCAN lattice constants, Å": [3.527, 13.514, 3.565], "r²SCAN bulk modulus, GPa": 139, "supercell": "120 sites, at least 13.2 Å from their images", "formation energy, eV per atom": {"r²SCAN": -0.55, "PBEsol": -0.67, "RPBE": -0.52, "optB86b-vdW": -0.57}, "r²SCAN mean Bader charges, e": {"Ti": 1.25, "Si": -0.62}, "r²SCAN chemical potentials, in eV from the pure elements'": {"Ti-rich (where Si vacancies cost nothing)": {"Ti": -0.25, "Si": -0.7}, "Si-rich": {"Ti": -1.66, "Si": 0.0}}}, "sites": {"on the Ti site": {"solution energy, eV": {"against pure Ti": {"r²SCAN": 2.83, "PBEsol": 2.86, "RPBE": 2.6, "optB86b-vdW": 2.78}, "Ti-rich (where Si vacancies cost nothing)": {"r²SCAN": 2.58, "PBEsol": 2.86, "RPBE": 2.41, "optB86b-vdW": 2.78}, "Si-rich": {"r²SCAN": 1.17, "PBEsol": 0.85, "RPBE": 1.03, "optB86b-vdW": 1.08}}, "agreement": "r²SCAN, PBEsol, RPBE and optB86b-vdW put its value against pure Ti from 2.60 to 2.86 eV, a spread of 9% of r²SCAN's value.", "in r²SCAN": {"guest's nearest atoms' distances, Å": {"Si": [2.46, 2.46, 2.46, 2.47, 2.61, 2.62, 2.62, 2.62, 3.13, 3.14]}, "guest's Bader charge, e": -1.3, "guest's Bader volume, Å³": 19.8, "guest's moment, μB": 0.0, "relaxation volume, Å³": 0.3, "those distances in the perfect crystal, Å": {"Si": [2.58, 2.58, 2.58, 2.58, 2.66, 2.66, 2.66, 2.66, 2.81, 2.81], "Ti": [3.31, 3.31]}, "guest's distance from the site, Å": 0.38, "largest move of a host atom, Å": 0.08, "strain energy of the fixed cell, eV": 0.0, "atoms around the guest (x y z from it, Å)": "Si 1.80 -1.68 -0.01; Si 0.00 -1.67 1.81; Si -1.80 -1.68 -0.01; Si 0.00 -1.66 -1.82; Si 1.70 0.97 1.73; Si -1.71 0.97 1.73; Si 1.70 0.97 -1.74; Si -1.71 0.97 -1.74; Si 1.75 2.60 -0.01; Si -1.75 2.60 -0.01"}}, "on the Si site": {"solution energy, eV": {"against pure Si": {"r²SCAN": 0.51, "PBEsol": 0.76, "RPBE": 0.45, "optB86b-vdW": 0.62}, "Ti-rich (where Si vacancies cost nothing)": {"r²SCAN": -0.2, "PBEsol": -0.25, "RPBE": -0.24, "optB86b-vdW": -0.23}, "Si-rich": {"r²SCAN": 0.51, "PBEsol": 0.76, "RPBE": 0.45, "optB86b-vdW": 0.62}}, "agreement": "r²SCAN, PBEsol, RPBE and optB86b-vdW put its value against pure Si from 0.45 to 0.76 eV, a spread of 61% of r²SCAN's value.", "in r²SCAN": {"guest's nearest atoms' distances, Å": {"Si": [2.48, 2.48, 2.48, 2.48, 2.55, 2.55], "Ti": [2.58, 2.58, 2.95, 2.95]}, "guest's Bader charge, e": -1.39, "guest's Bader volume, Å³": 19.2, "guest's moment, μB": 0.0, "relaxation volume, Å³": 3.8, "those distances in the perfect crystal, Å": {"Si": [2.51, 2.51, 2.51, 2.51, 3.13, 3.13, 3.15, 3.15], "Ti": [2.66, 2.66, 2.66, 2.66]}, "guest's distance from the site, Å": 0.37, "largest move of a host atom, Å": 0.29, "strain energy of the fixed cell, eV": 0.0, "atoms around the guest (x y z from it, Å)": "Si 1.72 0.38 -1.75; Si 1.72 0.38 1.75; Si -1.72 0.38 -1.75; Si -1.72 0.38 1.75; Si -1.66 -1.95 0.00; Si 1.66 -1.95 0.00; Ti 0.00 -1.66 1.98; Ti 0.00 -1.66 -1.98; Ti 1.77 2.36 0.00; Ti -1.77 2.36 0.00; Si 0.00 2.86 -1.78; Si 0.00 2.86 1.78", "each Wyckoff site's energy over the lowest, with the quicker settings, eV": [["4c", 0.82], ["4c", 0.0]]}}, "added, as an interstitial": {"solution energy, eV": {"r²SCAN": 1.48, "PBEsol": 1.94, "RPBE": 1.41, "optB86b-vdW": 1.69}, "agreement": "r²SCAN, PBEsol, RPBE and optB86b-vdW put it from 1.41 to 1.94 eV, a spread of 36% of r²SCAN's value.", "in r²SCAN": {"form": "The guest lies off the sites, 1.88 Å from the nearest.", "guest's nearest atoms' distances, Å": {"Si": [2.22, 2.24, 2.24, 2.25, 2.25], "Ti": [2.78, 2.87, 2.87, 2.87, 2.87]}, "guest's Bader charge, e": -3.51, "guest's Bader volume, Å³": 23.9, "guest's moment, μB": 0.0, "relaxation volume, Å³": 27.9, "atoms around the guest (x y z from it, Å)": "Si 0.00 2.22 0.00; Si 2.11 -0.76 0.00; Si -2.11 -0.76 0.00; Si 0.00 -0.80 2.11; Si 0.00 -0.80 -2.11; Ti 0.00 -2.78 0.00; Ti 1.79 1.28 1.84; Ti -1.79 1.28 -1.84; Ti -1.79 1.28 1.84; Ti 1.79 1.28 -1.84", "strain energy of the fixed cell, eV": 0.2}}}, "compared": {"Ti-rich (where Si vacancies cost nothing)": {"lowest of these sites": {"r²SCAN": "Si site", "PBEsol": "Si site", "RPBE": "Si site", "optB86b-vdW": "Si site"}, "each route's highest saddle over the guest on its lowest site, eV": {"as an interstitial": {"r²SCAN": 5.11, "PBEsol": 5.43, "RPBE": 4.82, "optB86b-vdW": 5.16}, "by Ti vacancies": {"r²SCAN": 9.61, "PBEsol": 10.32, "RPBE": 8.86, "optB86b-vdW": 9.78}}, "lowest of these routes": {"r²SCAN": "as an interstitial", "PBEsol": "as an interstitial", "RPBE": "as an interstitial", "optB86b-vdW": "as an interstitial"}}, "Si-rich": {"lowest of these sites": {"r²SCAN": "Si site", "PBEsol": "Si site", "RPBE": "Si site", "optB86b-vdW": "Si site"}, "each route's highest saddle over the guest on its lowest site, eV": {"as an interstitial": {"r²SCAN": 4.4, "PBEsol": 4.42, "RPBE": 4.14, "optB86b-vdW": 4.31}, "by Ti vacancies": {"r²SCAN": 6.08, "PBEsol": 5.28, "RPBE": 5.41, "optB86b-vdW": 5.54}}, "lowest of these routes": {"r²SCAN": "as an interstitial", "PBEsol": "as an interstitial", "RPBE": "as an interstitial", "optB86b-vdW": "as an interstitial"}}}, "notes_on_the_results": {"doubts": ["The route by Ti vacancies has doubts, which its own record lists."]}, "run_times": ["r²SCAN relaxation of the perfect supercell, in our DFT code (120 atoms): 64 s on 16 vCPUs (AMD EPYC).", "r²SCAN single points at the full cutoff, on the fine mesh with a search for lower electronic states, and on the coarse mesh, in our DFT code, 10 runs (120 to 121 atoms): 33 to 48 s each on one H100.", "single points in PBEsol, RPBE, optB86b-vdW, in our DFT code, 4 runs (120 to 121 atoms): 10 to 36 s each on one H100.", "relaxations of a reference crystal or molecule in each functional, in our DFT code, 8 runs (2 to 8 atoms): 11 to 103 s each on 8 vCPUs (AMD EPYC, AMD EPYC 9755).", "a search for single sites' forms with the learned potential PET-OMat-S 1.0, which only proposes structures, 2 runs (120 atoms): 55 to 75 s each on 4 vCPUs (AMD EPYC).", "r²SCAN relaxations of one site, in our DFT code, 2 runs (120 atoms): 204 to 646 s each on 8 vCPUs (AMD EPYC 9755).", "a search for forms and paths with the learned potential PET-OMat-S 1.0, which only proposes structures (121 atoms): 1,671 s on 8 vCPUs (Intel Xeon).", "a stretch of the search for the lowest path, which is many r²SCAN relaxations and elastic bands, in our DFT code, 2 runs (121 atoms): 416 to 585 s each on one H100.", "a search for forms and paths with the learned potential PET-MAD-S 1.6, which only proposes structures (121 atoms): 2,931 s on 8 vCPUs (AMD EPYC)."]}